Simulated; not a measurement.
{"formula": "CaTe2O5", "space_group": "P2_1/c", "property": "relaxed structure and ground state", "method": {"name": "PBE0", "program": "dft", "in_general": "The crystal is relaxed with density functional theory in a plane-wave PAW code, using PBE0, a hybrid functional with a quarter of exact exchange, with spin. DFT starts from a learned potential's guess (PET-MAD or PET-OMat) where that lies near the starting structure, and from the starting structure too where the guess goes far. A few collinear magnetic orders are tried wherever a moment survives, and the relaxation keeps the starting symmetry unless such an order lowers it. All this is at 0 K, for perfectly ordered crystals, without zero-point energy, spin–orbit coupling, a Hubbard U or long-range dispersion forces. Here r²SCAN relaxes each crystal first and searches its magnetic orders. PBE0 then relaxes it again on a coarser k-mesh, and its energy is corrected to the usual mesh by the change that r²SCAN shows between the two. In HSE06, where we tested it, that leaves an error of about 2 meV per atom in an insulator, and up to 20 in a metal. Where both functionals give a crystal no moments and a gap of over 0.15 eV, and r²SCAN shows that the coarser mesh displaces its structure, that is corrected in the same way."}, "values": {"volume_Å3_per_atom": 17.47, "density_g_per_cm3": 4.46, "formation_energy_eV_per_atom": -1.641, "band_gap_eV": 5.59, "least_direct_gap_eV": 5.7, "magnetic_order": "none"}, "structure": {"cell": {"a": 9.552, "b": 5.805, "c": 11.062, "beta": 114.27}, "sites": [["Ca", "4e", 0.0267, 0.1972, 0.141], ["Te", "4e", 0.2569, 0.6803, 0.2173], ["Te", "4e", 0.3499, 0.1377, 0.4889], ["O", "4e", 0.1182, 0.6422, 0.5841], ["O", "4e", 0.1331, 0.5172, 0.2795], ["O", "4e", 0.2095, 0.5195, 0.8428], ["O", "4e", 0.225, 0.0834, 0.5947], ["O", "4e", 0.4759, 0.6061, 0.0888]], "relaxed_in": "PBE0", "starting_structure": "a measured one from the Crystallography Open Database", "before_relaxation": {"space_group": "P2_1/c", "cell": {"a": 9.382, "b": 5.709, "c": 11.132, "beta": 115.11}, "sites": [["Ca", "4e", 0.0191, 0.2031, 0.139], ["Te", "4e", 0.264, 0.678, 0.2205], ["Te", "4e", 0.3491, 0.1447, 0.4904], ["O", "4e", 0.1183, 0.6442, 0.5884], ["O", "4e", 0.1455, 0.5105, 0.2882], ["O", "4e", 0.203, 0.5176, 0.8467], ["O", "4e", 0.2264, 0.0903, 0.5982], ["O", "4e", 0.4774, 0.6062, 0.0903]]}}, "measured": ["Measured at an unlisted temperature: a = 9.382 Å, b = 5.709 Å, c = 11.132 Å and β = 115.11° (Weil and Stöger, Acta Crystallographica C, 2008; COD 2016767). The relaxed volume is 3.6% larger. In the measured cell, the relaxed fractional coordinates put every atom within 0.13 Å of its measured place."], "notes_on_the_results": {"notes": ["Relaxed CaTe₂O₅: space group P2_1/c, 32 atoms in the primitive cell, 17.47 Å³ per atom, 4.46 g/cm³", "Neighbours: Ca has 7 O (6 at 2.30 to 2.53 and 1 at 2.86 Å). Te1 has 4 O (3 at 1.84 to 1.98 and 1 at 2.39 Å) [TeO₃ trigonal pyramid]. Te2 has 4 O at 1.86 to 2.17 Å. O1 and O2 have 1 Te at 1.84 to 1.85 Å and 2 Ca at 2.30 to 2.36 Å. O3 has 2 Te at 1.86 and 2.39 Å and 2 Ca at 2.53 and 2.86 Å. O4 has 2 Te at 1.98 and 2.01 Å (124° apart) and 1 Ca at 2.50 Å. O5 has 2 Te at 1.89 and 2.17 Å (104° apart). The shortest Ca–Ca distance is 3.73 Å.", "Formation energy: −1.641 eV per atom, from fcc Ca (space group Fm-3m), trigonal Te (space group P3_121) and O₂ molecules.", "Magnetism: no moments.", "r²SCAN had relaxed the crystal to 17.09 Å³ per atom.", "Band gap (PBE0): 5.59 eV, indirect, from a point near k = (0.48, 0.24, 0.03) to Γ. The least direct gap is 5.70 eV, at Γ. On this structure r²SCAN's gap is 4.03 eV, and its least direct gap is 4.11 eV. Here k is in the reciprocal axes of the conventional cell."]}, "run_times": {"this_calculation": ["The learned potential PET-MAD, first guess at the structure, which DFT may not use (32 atoms): 17 s on 4 vCPUs (AMD EPYC).", "r²SCAN single point, 3 runs (32 atoms): from 13 s (80 k-points) to 27 s (16 k-points, spin-polarised) on 16 vCPUs, summing to 54 s.", "r²SCAN single point (32 atoms, 9 k-points): 11 s on 4 vCPUs (Intel Xeon).", "r²SCAN relaxation (32 atoms, 16 k-points, 8 steps): 57 s on 16 vCPUs (AMD EPYC).", "PBE0 relaxation (32 atoms, 9 k-points, 10 steps): 82 s on 16 vCPUs (AMD EPYC).", "r²SCAN single point with band energies, 3 runs (32 atoms, 16 k-points): from 9 s (bands at 15 k-points) to 23 s (bands at 61 k-points) on 16 vCPUs (AMD EPYC), summing to 46 s.", "PBE0 single point with band energies (32 atoms, 12 k-points, bands at 1 k-point): 67 s on 16 vCPUs (Intel Xeon).", "Together these used 83 vCPU-minutes."]}}